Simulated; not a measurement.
{"material": "amorphous Si₀.₆Sr₀.₄O₁.₆ on 4H-SiC", "family": "amorphous insulators on GaN and silicon carbide", "design": {"channel": "4H-SiC", "host": "Si", "guest": "Sr", "share": 0.4, "nitrogen": 0}, "what": "band alignment of amorphous Si₀.₆Sr₀.₄O₁.₆ on 4H-SiC(0001)", "method": "The line-up is the mean of 10 stacks in r²SCAN, and the insulator's edges are the median of 6 vibrating cells in dielectric-dependent PBE0. All were quenched with the learned potential PET-MAD. The channel's edges are HSE06's, with spin–orbit coupling. The code is our DFT code, but for the channel's lattice and spin–orbit shift and the permittivity, which are VASP's. The interfaces are abrupt, with no interlayer. A stack has a gap if r²SCAN gives it over 0.3 eV at its one k-point. The others are averaged in, and the barriers are unsound if they are the majority. The optical permittivity is from r²SCAN in VASP.", "check_against_measurements": {"summary": "Barriers for holes were compared with 18 photoemission values from three groups, mostly of simple oxides on GaN. A change of insulator within one group's values was 0.63 eV off, against 1.03 eV for predicting no change, but among the metal oxides alone it was hardly better than predicting no change. Barriers for electrons failed the same check (1.6 eV off, no better than no change), and oxynitrides, the interface's own dipole and the other properties are unchecked.", "properties": {"barrier for holes": {"bar": "missed, with an error in a change of 0.63 eV, where 0.5 was allowed and predicting no change gives 1.03", "least_change_taken_as_resolved": "0.65 eV"}}, "failed": {"barrier for electrons": "an error in a change of 1.63 eV, against a bar of 0.50 and 1.60 for predicting no change"}}, "known_limit": "Against 12 measured cases on GaN and SiC, ten of this method's conduction edges were within about 0.8 eV, as often high as low. MgO's was about 3 eV too low, and that of an oxide of Al and Ti 1.5 eV too high. So a change in the barrier for electrons between insulators was no better than predicting none.", "caveats": ["By our own rule, a cell is partly crystallised if its cations' strongest Bragg peak is over half a perfect crystal's. Glassy ones have 0.15 to 0.4 of it, and some lie between.", "The hybrid's gaps of these glasses can miss those of real films by about 2 eV either way. Silica's is 9.9 eV against a measured 8.9 (Afanas'ev and Stesmans, 2000), and MgO's barriers on GaN are 2.3 eV for holes and 0.1 for electrons, against a measured 1.2 and 2.8 (Supardan and colleagues, 2019)."], "against_photoemission": "This very pair wasn't compared. In the check's SiO₂ on 4H-SiC, the insulator's conduction edge over the channel's valence edge is 0.13 eV above one group's measured value, and the barrier for holes is 0.88 eV above one group's measured value. This design may miss by another amount.", "percent_of_stacks_with_a_gap": 100.0, "channel_gap_ev": 3.137, "values": {"electron_barrier_ev": 2.098, "hole_barrier_ev": 2.482, "insulator_gap_ev": 7.716, "density_g_cm3": 3.243, "optical_permittivity": 2.508}, "standard_errors_of_sampling": {"electron_barrier_ev": 0.182, "hole_barrier_ev": 0.19, "insulator_gap_ev": 0.084, "density_g_cm3": 0.042, "optical_permittivity": 0.022}, "partly_crystallised_but_counted_with_the_rest": {"stacks": "0 of 10", "cells_of_the_glass": "0 of 6"}, "definitions": "The barrier for holes is the channel's valence edge less the insulator's, and that for electrons is the insulator's conduction edge less the channel's. By our own rule, the glass's valence edge passes over one filled level for every 20 anions, which in oxides usually puts it 0.2 to 0.7 eV under the highest, and with nitrogen can put it further. Its conduction edge passes over up to as many empty levels that are spread over fewer than ten atoms.", "run_times": ["r²SCAN and HSE06 on the channel's crystal in our DFT code (8 atoms): 8 s on 16 vCPUs (Intel Xeon).", "melt, quench and vibrations of the glass with PET-MAD, 6 runs (112 atoms): 1,061 to 1,990 s each on 4 vCPUs (AMD EPYC, Intel Xeon).", "r²SCAN relaxation of the glass in our DFT code, 6 runs (112 atoms): 178 to 519 s each on 16 vCPUs (AMD EPYC, Intel Xeon).", "levels of the glass in our DFT code, once with HSE06 and twice with dielectric-dependent PBE0, 6 runs (112 atoms): 252 to 807 s each on 16 vCPUs (AMD EPYC).", "melt and quench of the insulator on the channel with PET-MAD, 10 runs (284 atoms): 754 to 1,979 s each on 16 vCPUs (AMD EPYC, Intel Xeon).", "r²SCAN relaxation of the stack in our DFT code, 10 runs (380 atoms): 244 to 595 s each on 16 vCPUs (AMD EPYC, Intel Xeon)."]}